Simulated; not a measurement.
{"property": "XPS core-level shifts at a defect", "host": "rhombohedral LaAlO₃", "formula": "LaAlO3", "space_group": "R-3c", "defect": "Sc on a site of Al", "symbol": "Sc_Al(0)", "charge": 0, "series": ["Core-level shifts of the host's atoms around a guest on a site of Al in rhombohedral LaAlO₃"], "method": "Every value is calculated by DFT, and not measured, in the plane-wave PAW program VASP 6.6.1. The cell has 160 sites, on a lattice from r²SCAN in our DFT code, with one mean-value k-point, a cutoff of 410 eV and the PAW files Al_GW, La, O and Sc_sv. The start is the lowest state of this charge in an earlier search of many sites, shapes and spins, in r²SCAN and HSE06. Its relaxation is in the meta-GGA r²SCAN, as a closed shell. That state's bonds, charges and core levels are used to choose at most three atoms, within 5.5 Å of the defect. On that structure, r²SCAN, the screened hybrid HSE06 and the GGA PBEsol give each one's binding energy as the difference of two total energies (ΔSCF), without and with a whole core hole. Its electron leaves the cell, the valence electrons relax, and the atoms and the other core electrons are held. The hole has no spin, and there is no spin–orbit coupling. Such an energy holds a constant of the PAW file, so only its shift is given, from a reference in the same supercell. Our own code aligns each cell with the perfect one by its far atoms' core levels, and takes out the potential of a charged defect's images, as Kumagai and Oba's point charges (Phys. Rev. B 89, 195205) in the crystal's calculated static permittivity. Bader charges are from critic2, with the smooth valence density summed in the whole density's basins, so they can differ from all-electron ones. The warm-ups start from neutral atoms' density, which in a charged cell draws a harmless warning from VASP's mixer (BRMIX).", "definitions": "A positive shift is to a higher binding energy. It's that between two peaks of one sample, with one Fermi level, in the limit of few defects. A defect that moves the Fermi level also moves all the peaks together, which isn't counted. A charged defect's own potential is counted, with no screening by free carriers or by a nearby defect of the other sign. The initial-state part is from the Kohn–Sham core level in the ground state, and the screening part is the rest, which is negative where the electrons screen the hole better than at the reference. The final state is the one that an SCF with a closed shell reached, and there are no satellites, widths or intensities. Few atoms lie beside a dilute defect, so a shift doesn't show that its peak could be seen. A small v is a vacancy.", "lab_check": "This method missed its lab check, whose mark was a mean miss of 25%. On 36 shifts of a host's atom with one or two known bonds changed, r²SCAN's mean miss was 0.63 eV, or 56% of the measured shifts' mean size (59% in HSE06 and 52% in PBEsol). Of the 34 that were measured at 0.3 eV or more, it gave 33 the right sign and 1 almost no shift, but it gave the smaller shift of Si–H in silicon the wrong sign. All are lines of O, C, Si, Ge or As, so no metal's line was checked, and none was measured at a lone defect in a bulk crystal. They are of the same bond at a surface, at an interface or in a film, where its strain, screening and charge differ. Our shift was too large in 13 of the 14 where our defect was charged (mostly O–H), and too small in 15 of the 22 where it was neutral. On 6 shifts between two forms of a guest, mostly in heavily doped or implanted samples, r²SCAN's mean miss was 2.55 eV (89%), with every sign right. Most of that miss is from two shifts in SiO₂ between forms of opposite charge, which it made about 2.5 times too large.", "known_error": "In our tests in r²SCAN, a cell about twice as large moved 35 shifts at 16 charged defects by a mean 0.02 eV (1.5% of their mean size) and at most 0.08, and 12 shifts at 6 neutral ones by a mean 0.04 eV (6%) and at most 0.15, at a deep defect in silicon. A cutoff of 600 eV with harder PAW files for the light elements moved 20 shifts by a mean 0.01 eV (0.7%). Like atoms' core levels in the perfect cells differ by up to 0.04 eV, and mostly by under 0.01, so a shift of under 0.1 eV means little. Searching 47 defects again, with three times the random moves, found a state that was over 0.1 eV lower at 5 of their 154 stable charges (3%), all in oxides.", "notes": ["Sc's own line isn't given, as this defect is the reference for Sc's other forms in this crystal.", "In our tests on a few gas molecules, the frozen core of this PAW file for Al put two Al 2p shifts a mean 0.15 eV (12%) off all-electron ΔSCF's in PySCF."], "lines": [{"line": "O 1s", "atom": "O4", "which": "the O whose bonds the defect changes most, or one of several such, which is on or near a site of its own, 2.0 Å from the nearest part of the defect", "neighbours_in_r²SCAN": "1 Al at 1.84 Å, 1 Sc at 2.03 Å and 4 La at 2.49 to 2.97 Å", "Bader_charge_in_r²SCAN_e": -1.47, "against": "the line of O in the perfect crystal", "shift_eV": {"r²SCAN": -0.14, "HSE06": -0.11, "PBEsol": -0.14}, "agreement_between_methods": "The three methods agree on the sign. They span 0.03 eV, or 23% of their mean size.", "parts_in_r²SCAN_eV": {"initial_state": -0.02, "screening": -0.12}, "alignment_and_images_included_in_r²SCAN_eV": 0.0, "reference_sites_in_r²SCAN": [{"neighbours": "2 Al at 1.90 Å and 4 La at 2.52 to 2.85 Å", "Bader_charge_e": -1.55}]}, {"line": "Al 2p", "atom": "Al21", "which": "of the Al at and around the defect, the one with the largest initial-state shift, which is on or near a site of its own, 3.8 Å from the nearest part of the defect", "neighbours_in_r²SCAN": "6 O at 1.84 to 1.92 Å", "Bader_charge_in_r²SCAN_e": 2.52, "against": "the line of Al in the perfect crystal", "shift_eV": {"r²SCAN": -0.15, "HSE06": -0.15, "PBEsol": -0.14}, "agreement_between_methods": "The three methods agree on the sign. They span 0.01 eV, or 7% of their mean size.", "parts_in_r²SCAN_eV": {"initial_state": -0.14, "screening": -0.01}, "alignment_and_images_included_in_r²SCAN_eV": 0.0, "reference_sites_in_r²SCAN": [{"neighbours": "6 O at 1.90 Å", "Bader_charge_e": 2.52}]}], "structure_in_r²SCAN": {"shape": "One Sc lies on a 6-fold site of Al, with 6 O at 2.03 Å.", "largest_force_eV_per_Å": 0.02, "triplet_above_the_closed_shell_at_this_structure_and_k_point_eV": 4.65, "nearest_and_most_shifted_atoms": {"columns": "atom, x, y and z (Å from the defect's middle), Bader charge (e), and initial-state shift (eV; Al 2p, La 3d and O 1s) from its own site in the perfect crystal, or for one of the defect's own atoms from its reference", "rows": ["Sc1 0.000 0.000 0.000 +2.01 –", "O2 -0.241 1.643 1.160 -1.47 -0.02", "O3 1.549 -0.614 1.152 -1.47 -0.02", "O4 0.242 -1.643 -1.160 -1.47 -0.02", "O5 -1.300 -1.035 1.158 -1.47 -0.02", "O6 -1.549 0.614 -1.153 -1.47 -0.02", "O7 1.301 1.035 -1.159 -1.47 -0.02", "La8 0.000 0.000 -3.309 +2.14 +0.05", "La9 0.000 0.000 3.310 +2.14 +0.05", "La10 -2.727 1.569 1.102 +2.14 +0.02", "La11 2.727 -1.569 -1.103 +2.14 +0.02", "La12 2.723 1.577 1.102 +2.14 +0.02", "La13 -0.005 3.147 -1.102 +2.14 +0.02", "La14 -2.723 -1.577 -1.103 +2.14 +0.02", "La15 0.006 -3.147 1.102 +2.14 +0.01", "Al16 -2.708 -1.575 2.208 +2.52 -0.14", "Al17 -0.009 3.133 2.208 +2.52 -0.14", "Al18 2.718 -1.559 2.208 +2.52 -0.14", "Al19 2.709 1.575 -2.209 +2.52 -0.14", "Al20 -2.718 1.559 -2.209 +2.52 -0.14", "Al21 0.009 -3.133 -2.209 +2.52 -0.14", "O22 1.433 -2.514 -3.325 -1.55 -0.06"]}, "primitive_cell_Å": ["-2.6844 1.5498 4.3704", "-2.6844 -1.5498 -4.3704", "0.0000 -3.0997 4.3704"], "supercell_matrix": [[-1, 1, -1], [-1, 1, 3], [3, 1, -1]], "nearest_image_Å": 13.1}, "run_times": ["r²SCAN relaxation in VASP, with core levels and a triplet's single point (160 atoms): 2,170 s on 16 vCPUs (Intel Xeon).", "r²SCAN relaxation of the perfect cell in VASP, with core levels (160 atoms): 335 s on 16 vCPUs (Intel Xeon).", "r²SCAN single point in VASP, and its Bader charges in critic2, 2 runs (160 atoms): 338 to 525 s each on 16 vCPUs (AMD EPYC, Intel Xeon).", "r²SCAN single points without a core hole and with each, in VASP, from a semilocal warm-up, 3 runs (160 atoms): 584 to 1,487 s each on 16 vCPUs (AMD EPYC, Intel Xeon).", "HSE06 single point without a core hole, in VASP, from a semilocal warm-up, 2 runs (160 atoms): 1,939 to 2,703 s each on 16 vCPUs (AMD EPYC, Intel Xeon).", "HSE06 single point with a core hole, in VASP, from a semilocal warm-up, 4 runs (160 atoms): 1,308 to 2,236 s each on 16 vCPUs (AMD EPYC, Intel Xeon).", "PBEsol single points without a core hole and with each, in VASP, from a semilocal warm-up, 3 runs (160 atoms): 439 to 703 s each on 16 vCPUs (AMD EPYC).", "PBEsol single point without a core hole, in VASP, from a semilocal warm-up (160 atoms): 353 s on 16 vCPUs (AMD EPYC)."]}